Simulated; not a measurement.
{"material": "amorphous Lu₀.₈Si₀.₂O₁.₆ on GaAs", "family": "amorphous insulators on silicon, germanium and other cubic channels", "design": {"channel": "GaAs", "host": "Lu", "guest": "Si", "share": 0.2, "nitrogen": 0}, "what": "one periodic stack of amorphous Lu₀.₈Si₀.₂O₁.₆ and GaAs(001), with two interfaces", "formula": "Ga48Lu40As40O92Si10", "method": "A stack is periodic, with two abrupt interfaces on GaAs(001), and has no native oxide, interlayer, hydrogen or fixed charge. Both of the channel's faces end in Ga. The insulator has just enough extra anions to take the electrons of the faces' cut bonds. The insulator was melted and quenched between the faces by the learned potential PET-MAD, with every mass set to 25 u, under restraints that keep the channel whole, its back bonds free of anions, the anions apart and the film unpolarised. Then r²SCAN relaxed it for up to about eight steps at one k-point, with the channel's inner planes held, and lined up the two sides by the potentials at their atoms. The insulator's edges are medians over 6 cells of the glass alone, which PET-MAD quenched and r²SCAN relaxed. They are from PBE0 with 1/ε∞ of exact exchange, in one snapshot of PET-MAD's zero-point and 300 K vibrations. The channel's edges are HSE06's at r²SCAN's lattice, with the valence edge raised as spin–orbit coupling raises r²SCAN's. The code is our DFT code, but for the channel's lattice and spin–orbit shift and the glass's ε∞, which are VASP's.", "check_against_measurements": {"summary": "This method failed its check, against internal photoemission from one group on 12 channels and photoemission from seven groups on silicon. Between channels, a change in the insulator's conduction edge over the channel's valence edge was 0.68 eV off (root mean square), where 0.5 was allowed and predicting no change gives 0.70. A change of insulator was 0.69 eV off for electrons, against 0.64, and 0.87 for holes, against 0.92. Without silica, both were about twice as far off as predicting no change. Against internal photoemission, the conduction edges of insulators other than silica lay 0.5 eV too low on silicon, on average, and 0.5 eV too high on germanium. Barriers for holes were 0.7 eV too high on average, and Al₂O₃'s and HfO₂'s on silicon 0.9 to 2.3 eV too high. Nine of the alloy channels weren't compared, SiGe among them. The channel's gap, which the barrier for electrons subtracts, is unchecked, as are the density, the permittivity and the bonds.", "properties": {}}, "caveats": ["The potential feels no long-range field, and it sets where the ions near the interface end up, and so the interface's dipole. Melting eight pairs again in r²SCAN moved their mean barriers by up to 0.7 eV, and the standard errors leave that out.", "A stack has a gap if r²SCAN gives it over 0.3 eV at its one k-point. The others are averaged in, and the mean is unsound if they are the majority.", "By our own rule, a cell is partly crystallised if its cations' strongest Bragg peak is over half a perfect crystal's. Glassy ones have 0.15 to 0.4 of it, and some lie between.", "The hybrid's gaps of these glasses can miss those of real films by about 2 eV either way. Silica's is 9.9 eV against a measured 8.9 (Afanas'ev and Stesmans, 2000)."], "this_stack": {"electron_barrier_ev": 2.553, "hole_barrier_ev": 2.308, "r2scan_gap_at_one_k_point_ev": 1.82}, "mean_of_all_stacks": {"electron_barrier_ev": 2.01, "hole_barrier_ev": 2.85, "percent_with_a_gap": 100.0}, "partly_crystallised": false, "strongest_bragg_peak_of_the_cations": 0.22, "mean_atom_of_the_channel_faces": {"bonds_to_insulator_anions": 1.938, "bonds_to_insulator_cations": 0.062, "bonds_along_the_face": 0.0, "share_with_under_four_bonds": 0.062}, "largest_force_left_ev_angstrom": 0.061, "quench_ps": 14.4, "structure_from_learned_potential": {"lattice_angstrom": [[11.336, 0.0, 0.0], [0.0, 11.336, 0.0], [0.0, 0.0, 31.595]], "sites_fractional": [["Ga", 0.9712, 0.9678, 0.451], ["Ga", 0.2468, 0.2613, 0.4518], ["Ga", 0.0069, 0.4992, 0.4359], ["Ga", 0.2897, 0.7865, 0.4486], ["Ga", 0.5045, 0.0089, 0.4378], ["Ga", 0.7413, 0.2093, 0.4482], ["Ga", 0.4711, 0.4695, 0.455], ["Ga", 0.7345, 0.7837, 0.4567], ["As", 0.1305, 0.3694, 0.3982], ["As", 0.3632, 0.1338, 0.4037], ["As", 0.1249, 0.8704, 0.4077], ["As", 0.3794, 0.622, 0.4072], ["As", 0.6238, 0.3664, 0.4101], ["As", 0.8808, 0.1134, 0.4023], ["As", 0.6266, 0.8734, 0.3987], ["As", 0.86, 0.6314, 0.4093], ["Ga", 0.9976, 0.2457, 0.357], ["Ga", 0.2441, 0.999, 0.3599], ["Ga", 0.9975, 0.7458, 0.3608], ["Ga", 0.2549, 0.5059, 0.3578], ["Ga", 0.5004, 0.2524, 0.36], ["Ga", 0.7522, 0.9997, 0.3565], ["Ga", 0.4987, 0.7435, 0.3584], ["Ga", 0.745, 0.4968, 0.3618], ["As", 0.125, 0.125, 0.314], ["As", 0.375, 0.375, 0.314], ["As", 0.125, 0.625, 0.314], ["As", 0.375, 0.875, 0.314], ["As", 0.625, 0.125, 0.314], ["As", 0.875, 0.375, 0.314], ["As", 0.625, 0.625, 0.314], ["As", 0.875, 0.875, 0.314], ["Ga", 0.0, 0.0, 0.2691], ["Ga", 0.25, 0.25, 0.2691], ["Ga", 0.0, 0.5, 0.2691], ["Ga", 0.25, 0.75, 0.2691], ["Ga", 0.5, 0.0, 0.2691], ["Ga", 0.75, 0.25, 0.2691], ["Ga", 0.5, 0.5, 0.2691], ["Ga", 0.75, 0.75, 0.2691], ["As", 0.125, 0.375, 0.2243], ["As", 0.375, 0.125, 0.2243], ["As", 0.125, 0.875, 0.2243], ["As", 0.375, 0.625, 0.2243], ["As", 0.625, 0.375, 0.2243], ["As", 0.875, 0.125, 0.2243], ["As", 0.625, 0.875, 0.2243], ["As", 0.875, 0.625, 0.2243], ["Ga", 0.0, 0.25, 0.1794], ["Ga", 0.25, 0.0, 0.1794], ["Ga", 0.0, 0.75, 0.1794], ["Ga", 0.25, 0.5, 0.1794], ["Ga", 0.5, 0.25, 0.1794], ["Ga", 0.75, 0.0, 0.1794], ["Ga", 0.5, 0.75, 0.1794], ["Ga", 0.75, 0.5, 0.1794], ["As", 0.125, 0.125, 0.1346], ["As", 0.375, 0.375, 0.1346], ["As", 0.125, 0.625, 0.1346], ["As", 0.375, 0.875, 0.1346], ["As", 0.625, 0.125, 0.1346], ["As", 0.875, 0.375, 0.1346], ["As", 0.625, 0.625, 0.1346], ["As", 0.875, 0.875, 0.1346], ["Ga", 0.0044, 0.9915, 0.0901], ["Ga", 0.2483, 0.2553, 0.0897], ["Ga", 0.9932, 0.5077, 0.0886], ["Ga", 0.253, 0.7495, 0.0885], ["Ga", 0.4941, 0.0036, 0.0885], ["Ga", 0.7524, 0.2485, 0.0915], ["Ga", 0.4935, 0.5026, 0.0906], ["Ga", 0.75, 0.7567, 0.0873], ["As", 0.1228, 0.3839, 0.0439], ["As", 0.378, 0.142, 0.0436], ["As", 0.1385, 0.8783, 0.0415], ["As", 0.3717, 0.6218, 0.0406], ["As", 0.6286, 0.3826, 0.0512], ["As", 0.8705, 0.1116, 0.0478], ["As", 0.614, 0.8783, 0.041], ["As", 0.8839, 0.6431, 0.0405], ["Ga", 0.0163, 0.2301, 0.009], ["Ga", 0.2476, 0.0312, 0.998], ["Ga", 0.0385, 0.7425, 0.9914], ["Ga", 0.2238, 0.5208, 0.9946], ["Ga", 0.5222, 0.2615, 0.002], ["Ga", 0.7024, 0.0355, 0.9981], ["Ga", 0.5166, 0.7266, 0.9958], ["Ga", 0.7353, 0.5208, 0.0072], ["O", 0.6738, 0.4914, 0.8664], ["O", 0.4947, 0.9083, 0.6342], ["O", 0.0238, 0.007, 0.5034], ["O", 0.1162, 0.1216, 0.979], ["O", 0.1392, 0.239, 0.4947], ["Si", 0.3767, 0.3854, 0.9216], ["O", 0.6446, 0.4199, 0.7694], ["O", 0.6281, 0.6127, 0.9777], ["O", 0.7571, 0.2763, 0.9026], ["O", 0.626, 0.4621, 0.5873], ["O", 0.8611, 0.404, 0.7192], ["Lu", 0.9927, 0.1666, 0.5357], ["Lu", 0.1314, 0.9521, 0.6255], ["O", 0.7426, 0.1562, 0.6739], ["O", 0.8143, 0.7452, 0.5807], ["Lu", 0.5896, 0.0285, 0.686], ["O", 0.9171, 0.664, 0.7362], ["Lu", 0.9659, 0.7091, 0.6293], ["O", 0.2561, 0.1397, 0.8292], ["Si", 0.9848, 0.5704, 0.5262], ["O", 0.2606, 0.444, 0.9439], ["O", 0.9486, 0.5771, 0.8634], ["O", 0.8217, 0.2025, 0.5004], ["O", 0.3079, 0.0088, 0.9453], ["Si", 0.9158, 0.3321, 0.7606], ["Lu", 0.5052, 0.8047, 0.7902], ["O", 0.7819, 0.4178, 0.9678], ["Lu", 0.5406, 0.4436, 0.8235], ["O", 0.1225, 0.9554, 0.7516], ["O", 0.6183, 0.1004, 0.4655], ["O", 0.8586, 0.2466, 0.6019], ["O", 0.3469, 0.3748, 0.4794], ["Lu", 0.9592, 0.0246, 0.9553], ["Lu", 0.6875, 0.5955, 0.5418], ["O", 0.3479, 0.255, 0.9031], ["O", 0.0135, 0.052, 0.8122], ["O", 0.472, 0.6085, 0.8015], ["O", 0.3198, 0.7839, 0.766], ["O", 0.3034, 0.3119, 0.7623], ["O", 0.0553, 0.5235, 0.5694], ["Si", 0.7559, 0.7654, 0.8418], ["Lu", 0.9959, 0.64, 0.8022], ["O", 0.1159, 0.6166, 0.9665], ["O", 0.979, 0.2587, 0.8425], ["O", 0.5642, 0.7063, 0.6009], ["O", 0.612, 0.1515, 0.9739], ["O", 0.2963, 0.0905, 0.7305], ["O", 0.0094, 0.0683, 0.8925], ["O", 0.8687, 0.5426, 0.6385], ["Lu", 0.273, 0.9373, 0.8083], ["O", 0.7894, 0.9995, 0.5709], ["Lu", 0.4039, 0.89, 0.9031], ["Lu", 0.4626, 0.8103, 0.5229], ["O", 0.0888, 0.8, 0.589], ["O", 0.4467, 0.9868, 0.7973], ["O", 0.5464, 0.9642, 0.5502], ["Lu", 0.6896, 0.2891, 0.7232], ["O", 0.1083, 0.6511, 0.6691], ["O", 0.5855, 0.1433, 0.7454], ["Lu", 0.2537, 0.7202, 0.7066], ["O", 0.637, 0.7463, 0.5025], ["Si", 0.2403, 0.2249, 0.6016], ["Lu", 0.8011, 0.8242, 0.7088], ["Lu", 0.6787, 0.5627, 0.6454], ["O", 0.7839, 0.6701, 0.8061], ["O", 0.4107, 0.8989, 0.4666], ["Si", 0.8492, 0.3264, 0.9382], ["Lu", 0.867, 0.0564, 0.6342], ["Lu", 0.5657, 0.2109, 0.9004], ["O", 0.1115, 0.0915, 0.6808], ["O", 0.7803, 0.9794, 0.9509], ["O", 0.6957, 0.6668, 0.7004], ["O", 0.3961, 0.6999, 0.6632], ["O", 0.0434, 0.8261, 0.8071], ["Lu", 0.6745, 0.8681, 0.5959], ["Lu", 0.6812, 0.1009, 0.5291], ["Si", 0.004, 0.9416, 0.7805], ["Lu", 0.1021, 0.5251, 0.8974], ["O", 0.3158, 0.5151, 0.5585], ["O", 0.6463, 0.3993, 0.6708], ["Lu", 0.4229, 0.1708, 0.7852], ["O", 0.4367, 0.4809, 0.8893], ["O", 0.1983, 0.4585, 0.8437], ["Lu", 0.7169, 0.037, 0.7819], ["Lu", 0.9444, 0.873, 0.5445], ["O", 0.7285, 0.9266, 0.6551], ["Lu", 0.7142, 0.9515, 0.8895], ["O", 0.0074, 0.0377, 0.5866], ["O", 0.3873, 0.7983, 0.8447], ["O", 0.0551, 0.3056, 0.7539], ["O", 0.8525, 0.8754, 0.4781], ["O", 0.866, 0.8331, 0.8644], ["Si", 0.4461, 0.7735, 0.6242], ["Lu", 0.5809, 0.6, 0.9113], ["Si", 0.1946, 0.0096, 0.7109], ["O", 0.8039, 0.0804, 0.8477], ["Lu", 0.1699, 0.3034, 0.8096], ["O", 0.4889, 0.3512, 0.9533], ["O", 0.5256, 0.254, 0.836], ["O", 0.025, 0.7042, 0.5193], ["O", 0.2181, 0.9374, 0.8741], ["Lu", 0.2158, 0.1146, 0.8971], ["O", 0.8496, 0.5343, 0.5228], ["O", 0.8275, 0.2216, 0.7683], ["O", 0.5493, 0.5057, 0.5046], ["O", 0.2928, 0.7328, 0.503], ["O", 0.6772, 0.8771, 0.8214], ["O", 0.0167, 0.8462, 0.9467], ["Lu", 0.758, 0.558, 0.7506], ["Lu", 0.6699, 0.2754, 0.6214], ["Lu", 0.4472, 0.0882, 0.5896], ["O", 0.1544, 0.685, 0.8625], ["O", 0.2844, 0.2739, 0.6456], ["O", 0.3342, 0.2644, 0.5641], ["O", 0.9523, 0.8811, 0.6578], ["O", 0.9095, 0.4502, 0.7923], ["O", 0.9562, 0.3964, 0.9144], ["O", 0.2556, 0.0799, 0.5996], ["Lu", 0.201, 0.2651, 0.7044], ["O", 0.1135, 0.2779, 0.5823], ["Lu", 0.2123, 0.6777, 0.5587], ["O", 0.4668, 0.7504, 0.9412], ["Lu", 0.974, 0.3921, 0.6181], ["O", 0.154, 0.5963, 0.7602], ["Si", 0.9418, 0.1232, 0.8492], ["Lu", 0.0567, 0.8346, 0.8789], ["Lu", 0.0334, 0.5284, 0.7105], ["Lu", 0.2879, 0.6316, 0.8154], ["O", 0.0595, 0.4904, 0.4907], ["O", 0.3552, 0.7888, 0.5836], ["Lu", 0.4715, 0.401, 0.5534], ["O", 0.668, 0.7444, 0.8824], ["O", 0.5743, 0.2228, 0.5606], ["O", 0.5444, 0.0221, 0.8948], ["O", 0.0776, 0.382, 0.6712], ["Lu", 0.8476, 0.4208, 0.8569], ["O", 0.8787, 0.9426, 0.7572], ["O", 0.6457, 0.9062, 0.7376], ["O", 0.5291, 0.155, 0.6408], ["O", 0.2323, 0.8964, 0.6826], ["Lu", 0.1971, 0.3915, 0.532], ["O", 0.911, 0.2177, 0.9633]]}, "structure_after_r2scan": {"lattice_angstrom": [[11.336, 0.0, 0.0], [0.0, 11.336, 0.0], [0.0, 0.0, 31.595]], "sites_fractional": [["Ga", 0.9711, 0.9691, 0.4509], ["Ga", 0.2496, 0.2621, 0.4516], ["Ga", 0.0107, 0.4999, 0.4349], ["Ga", 0.2913, 0.7881, 0.4484], ["Ga", 0.5068, 0.0083, 0.4372], ["Ga", 0.7424, 0.21, 0.448], ["Ga", 0.4734, 0.4705, 0.4547], ["Ga", 0.7387, 0.7822, 0.456], ["As", 0.1325, 0.3686, 0.3975], ["As", 0.3648, 0.133, 0.4037], ["As", 0.1257, 0.8719, 0.4077], ["As", 0.3802, 0.6231, 0.407], ["As", 0.6245, 0.3665, 0.4097], ["As", 0.8814, 0.1141, 0.402], ["As", 0.6287, 0.8726, 0.3984], ["As", 0.8621, 0.6315, 0.4091], ["Ga", 0.9976, 0.2458, 0.3569], ["Ga", 0.2447, 0.9993, 0.3599], ["Ga", 0.9994, 0.7473, 0.3608], ["Ga", 0.256, 0.5068, 0.3579], ["Ga", 0.5007, 0.2522, 0.36], ["Ga", 0.7527, 0.0002, 0.3566], ["Ga", 0.499, 0.7438, 0.3584], ["Ga", 0.7456, 0.4968, 0.3617], ["As", 0.125, 0.125, 0.314], ["As", 0.375, 0.375, 0.314], ["As", 0.125, 0.625, 0.314], ["As", 0.375, 0.875, 0.314], ["As", 0.625, 0.125, 0.314], ["As", 0.875, 0.375, 0.314], ["As", 0.625, 0.625, 0.314], ["As", 0.875, 0.875, 0.314], ["Ga", 0.0, 0.0, 0.2691], ["Ga", 0.25, 0.25, 0.2691], ["Ga", 0.0, 0.5, 0.2691], ["Ga", 0.25, 0.75, 0.2691], ["Ga", 0.5, 0.0, 0.2691], ["Ga", 0.75, 0.25, 0.2691], ["Ga", 0.5, 0.5, 0.2691], ["Ga", 0.75, 0.75, 0.2691], ["As", 0.125, 0.375, 0.2243], ["As", 0.375, 0.125, 0.2243], ["As", 0.125, 0.875, 0.2243], ["As", 0.375, 0.625, 0.2243], ["As", 0.625, 0.375, 0.2243], ["As", 0.875, 0.125, 0.2243], ["As", 0.625, 0.875, 0.2243], ["As", 0.875, 0.625, 0.2243], ["Ga", 0.0, 0.25, 0.1794], ["Ga", 0.25, 0.0, 0.1794], ["Ga", 0.0, 0.75, 0.1794], ["Ga", 0.25, 0.5, 0.1794], ["Ga", 0.5, 0.25, 0.1794], ["Ga", 0.75, 0.0, 0.1794], ["Ga", 0.5, 0.75, 0.1794], ["Ga", 0.75, 0.5, 0.1794], ["As", 0.125, 0.125, 0.1346], ["As", 0.375, 0.375, 0.1346], ["As", 0.125, 0.625, 0.1346], ["As", 0.375, 0.875, 0.1346], ["As", 0.625, 0.125, 0.1346], ["As", 0.875, 0.375, 0.1346], ["As", 0.625, 0.625, 0.1346], ["As", 0.875, 0.875, 0.1346], ["Ga", 0.0038, 0.9917, 0.0899], ["Ga", 0.2484, 0.2552, 0.0897], ["Ga", 0.9928, 0.5085, 0.0886], ["Ga", 0.2531, 0.7493, 0.0885], ["Ga", 0.4947, 0.0029, 0.0884], ["Ga", 0.751, 0.25, 0.0919], ["Ga", 0.4929, 0.5034, 0.0906], ["Ga", 0.7493, 0.7575, 0.0871], ["As", 0.1226, 0.3841, 0.0446], ["As", 0.3794, 0.1424, 0.044], ["As", 0.1392, 0.8793, 0.0421], ["As", 0.3715, 0.622, 0.0409], ["As", 0.6286, 0.384, 0.0514], ["As", 0.8673, 0.1127, 0.049], ["As", 0.6143, 0.8785, 0.0408], ["As", 0.8842, 0.6448, 0.0408], ["Ga", 0.0141, 0.2303, 0.0108], ["Ga", 0.2475, 0.0325, 0.9986], ["Ga", 0.0391, 0.744, 0.9918], ["Ga", 0.2233, 0.5206, 0.9954], ["Ga", 0.5229, 0.2624, 0.0025], ["Ga", 0.7043, 0.0379, 0.9987], ["Ga", 0.5159, 0.7267, 0.9956], ["Ga", 0.7349, 0.523, 0.0077], ["O", 0.6739, 0.4937, 0.8656], ["O", 0.4971, 0.9065, 0.6339], ["O", 0.0256, 0.0073, 0.503], ["O", 0.1148, 0.1224, 0.9819], ["O", 0.1428, 0.2393, 0.4945], ["Si", 0.3772, 0.3863, 0.9224], ["O", 0.6412, 0.4216, 0.7682], ["O", 0.6277, 0.614, 0.9779], ["O", 0.7576, 0.2801, 0.9038], ["O", 0.6338, 0.4606, 0.5853], ["O", 0.8592, 0.4052, 0.7196], ["Lu", 0.9953, 0.1659, 0.5359], ["Lu", 0.136, 0.9503, 0.625], ["O", 0.7451, 0.1571, 0.6731], ["O", 0.8162, 0.7413, 0.579], ["Lu", 0.5924, 0.0284, 0.6854], ["O", 0.9175, 0.6637, 0.7362], ["Lu", 0.9708, 0.7069, 0.6294], ["O", 0.2561, 0.1431, 0.8291], ["Si", 0.992, 0.571, 0.5241], ["O", 0.2611, 0.4443, 0.9449], ["O", 0.9512, 0.5791, 0.8637], ["O", 0.8247, 0.2005, 0.4996], ["O", 0.3059, 0.0112, 0.9457], ["Si", 0.914, 0.3326, 0.7609], ["Lu", 0.507, 0.8074, 0.7898], ["O", 0.785, 0.4205, 0.9689], ["Lu", 0.5406, 0.4443, 0.8233], ["O", 0.1211, 0.9571, 0.7521], ["O", 0.6205, 0.1003, 0.4646], ["O", 0.8637, 0.2446, 0.6008], ["O", 0.3515, 0.3739, 0.4787], ["Lu", 0.9613, 0.0257, 0.9556], ["Lu", 0.6976, 0.5949, 0.5409], ["O", 0.349, 0.2559, 0.904], ["O", 0.0119, 0.0509, 0.8134], ["O", 0.4739, 0.6118, 0.8029], ["O", 0.3199, 0.7843, 0.7663], ["O", 0.3017, 0.3133, 0.762], ["O", 0.0602, 0.5213, 0.5673], ["Si", 0.7573, 0.7683, 0.8423], ["Lu", 0.9958, 0.6398, 0.8018], ["O", 0.1169, 0.6178, 0.9677], ["O", 0.9784, 0.26, 0.8427], ["O", 0.5687, 0.703, 0.6023], ["O", 0.6123, 0.1523, 0.9747], ["O", 0.2942, 0.0908, 0.7304], ["O", 0.0096, 0.0723, 0.8933], ["O", 0.8727, 0.5409, 0.6375], ["Lu", 0.2731, 0.9399, 0.808], ["O", 0.7935, 0.9967, 0.5706], ["Lu", 0.4032, 0.8924, 0.9032], ["Lu", 0.4681, 0.8059, 0.5216], ["O", 0.0923, 0.7977, 0.5888], ["O", 0.4469, 0.989, 0.7963], ["O", 0.5511, 0.9594, 0.5492], ["Lu", 0.689, 0.2901, 0.7224], ["O", 0.1106, 0.6483, 0.6694], ["O", 0.5857, 0.1435, 0.7446], ["Lu", 0.2547, 0.7187, 0.707], ["O", 0.6413, 0.7429, 0.5012], ["Si", 0.2443, 0.2245, 0.6017], ["Lu", 0.8036, 0.8229, 0.7089], ["Lu", 0.6831, 0.5605, 0.6446], ["O", 0.7844, 0.6735, 0.8062], ["O", 0.4133, 0.898, 0.466], ["Si", 0.851, 0.3283, 0.9392], ["Lu", 0.8714, 0.055, 0.6348], ["Lu", 0.565, 0.2128, 0.9002], ["O", 0.1091, 0.0898, 0.6803], ["O", 0.7821, 0.9797, 0.952], ["O", 0.6983, 0.6655, 0.6995], ["O", 0.3956, 0.7005, 0.663], ["O", 0.0444, 0.825, 0.8074], ["Lu", 0.6784, 0.8656, 0.5961], ["Lu", 0.685, 0.0965, 0.5284], ["Si", 0.0039, 0.941, 0.7814], ["Lu", 0.1044, 0.5278, 0.8983], ["O", 0.3217, 0.5145, 0.5575], ["O", 0.6461, 0.3971, 0.669], ["Lu", 0.423, 0.1726, 0.7843], ["O", 0.437, 0.4809, 0.8899], ["O", 0.1999, 0.4605, 0.8447], ["Lu", 0.7177, 0.0386, 0.7821], ["Lu", 0.9474, 0.8725, 0.5444], ["O", 0.7318, 0.9267, 0.655], ["Lu", 0.7146, 0.9523, 0.8906], ["O", 0.0115, 0.035, 0.5863], ["O", 0.3885, 0.8021, 0.8446], ["O", 0.0535, 0.3068, 0.754], ["O", 0.8529, 0.8774, 0.4778], ["O", 0.8677, 0.8366, 0.8644], ["Si", 0.4497, 0.7713, 0.624], ["Lu", 0.5813, 0.6016, 0.911], ["Si", 0.1922, 0.0094, 0.7111], ["O", 0.8031, 0.0826, 0.8489], ["Lu", 0.17, 0.3071, 0.8096], ["O", 0.4889, 0.3534, 0.9545], ["O", 0.5255, 0.2544, 0.8357], ["O", 0.0286, 0.706, 0.5181], ["O", 0.2183, 0.9403, 0.874], ["Lu", 0.2151, 0.1171, 0.8964], ["O", 0.8575, 0.5323, 0.5194], ["O", 0.8262, 0.2215, 0.7681], ["O", 0.5539, 0.5064, 0.5035], ["O", 0.2957, 0.7311, 0.5021], ["O", 0.6775, 0.8793, 0.822], ["O", 0.0183, 0.847, 0.9471], ["Lu", 0.7565, 0.5597, 0.7512], ["Lu", 0.6746, 0.2731, 0.6198], ["Lu", 0.4504, 0.0858, 0.588], ["O", 0.1599, 0.6876, 0.8655], ["O", 0.2846, 0.2731, 0.6461], ["O", 0.3392, 0.2638, 0.5646], ["O", 0.9538, 0.8772, 0.6579], ["O", 0.9069, 0.4498, 0.7929], ["O", 0.959, 0.3974, 0.9157], ["O", 0.2593, 0.0796, 0.5997], ["Lu", 0.199, 0.264, 0.7046], ["O", 0.118, 0.2768, 0.582], ["Lu", 0.2176, 0.6761, 0.5582], ["O", 0.4658, 0.7518, 0.9412], ["Lu", 0.9783, 0.3907, 0.6173], ["O", 0.1535, 0.596, 0.761], ["Si", 0.9413, 0.1247, 0.85], ["Lu", 0.059, 0.8353, 0.8793], ["Lu", 0.0339, 0.5267, 0.7111], ["Lu", 0.2897, 0.6355, 0.8167], ["O", 0.0709, 0.4949, 0.4885], ["O", 0.3612, 0.7853, 0.5827], ["Lu", 0.4778, 0.3997, 0.5523], ["O", 0.6715, 0.7463, 0.8834], ["O", 0.5785, 0.2202, 0.5592], ["O", 0.5448, 0.0238, 0.8957], ["O", 0.0774, 0.3813, 0.6711], ["Lu", 0.8491, 0.4234, 0.858], ["O", 0.8787, 0.9415, 0.758], ["O", 0.648, 0.9061, 0.7377], ["O", 0.5338, 0.1521, 0.6389], ["O", 0.231, 0.8953, 0.6834], ["Lu", 0.2016, 0.3916, 0.5317], ["O", 0.9102, 0.2188, 0.9647]]}, "definitions": "The barrier for holes is the channel's valence edge less the insulator's, and that for electrons is the insulator's conduction edge less the channel's. By our own rule, the glass's valence edge passes over one filled level for every 20 anions, which in oxides usually puts it 0.2 to 0.7 eV under the highest, and with nitrogen can put it further. Its conduction edge passes over up to as many empty levels that are spread over fewer than ten atoms.", "run_times": ["r²SCAN and HSE06 on the channel's crystal in our DFT code (8 atoms): 46 s on 16 vCPUs (Intel Xeon).", "melt, quench and vibrations of the glass with PET-MAD, 6 runs (104 atoms): 1,004 to 2,505 s each on 4 vCPUs (AMD EPYC, Intel Xeon).", "r²SCAN relaxation of the glass in our DFT code, 6 runs (104 atoms): 158 to 762 s each on 16 vCPUs (AMD EPYC, Intel Xeon).", "levels of the glass in our DFT code, once with HSE06 and twice with dielectric-dependent PBE0, 6 runs (104 atoms): 435 to 1,070 s each on 16 vCPUs (AMD EPYC, Intel Xeon).", "melt and quench of the insulator on the channel with PET-MAD, 10 runs (230 atoms): 577 to 2,145 s each on 16 vCPUs (AMD EPYC, Intel Xeon).", "r²SCAN relaxation of the stack in our DFT code, 10 runs (230 atoms): 329 to 894 s each on 16 vCPUs (AMD EPYC, Intel Xeon)."]}